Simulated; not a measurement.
{"formula": "Zr2Pd2AlBi", "space_group": "I-42d", "property": "electronic permittivity and Born charges", "method": {"name": "HSE06 perturbation theory, with the ions held, on the structure from r²SCAN", "program": "dft", "known_error": "In our tests of HSE06 on 19 crystals without moments, the electronic permittivity was typically 2% from the measured one, and at worst 35% too low."}, "notes": ["The structure's stability wasn't tested in HSE06.", "The values leave out spin–orbit coupling.", "The remaining notes are on the crystal's structure and ground state.", "In an intermetallic compound, boride, carbide or silicide of a transition metal, the gap in r²SCAN can be too wide as well as too narrow."], "caution": "Some of these results are doubtful; see the notes after them.", "values": {"electronic_permittivity": null, "refractive_index": null, "principal_refractive_indices": null, "birefringence": null, "reflectance_below_the_gap": null, "electronic_polarisability_Å3_per_formula_unit": null, "electronic_permittivity_tensor": null, "born_charges_e": null}, "structure": {"cell": {"a": 6.343, "c": 12.669}, "sites": [["Zr", "8c", 0, 0, 0.2448], ["Pd", "8d", 0.2329, 0.25, 0.125], ["Al", "4a", 0, 0, 0], ["Bi", "4b", 0, 0, 0.5]], "relaxed_in": "r²SCAN", "starting_structure": "a calculated one from the Open Quantum Materials Database"}, "ground_state": {"method": "r²SCAN", "program": "dft", "energy_above_hull_meV_per_atom": 13, "magnetic_order": "none"}, "notes_on_the_results": {"notes": ["Those differ slightly, which adds to the error of any difference between the runs, and can by itself fail a check.", "The numbers that follow are only as calculated, and are too unsure to count as results. The response to a field didn't converge with the k-points of our usual mesh, and no finer one was run.", "Electronic permittivity ε∞, with the ions held: 17.89 in the plane of a and b and 18.03 along c, with a mean of 17.94. Well below the gap and above the vibrations, the mean gives a refractive index of 4.236, and the birefringence is 0.016, with the higher index for a field along c.", "Born charges in e, as means over directions: Zr +2.70 (principal values +2.15, +2.72 and +3.22), Pd −3.39 (principal values −4.03, −3.41 and −2.73), Al +1.05, Bi +0.34.", "Where the gap without exact exchange is narrow or closed, as it is here, HSE06's electronic permittivity can be far off."]}, "run_times": {"this_property": ["HSE06 single point (12 atoms, 32 k-points): 42 s on 16 vCPUs (Intel Xeon).", "HSE06 DFPT permittivity and Born charges with their ground state (12 atoms, 32 k-points): 12 min on 32 vCPUs (Intel Xeon).", "r²SCAN DFPT permittivity and Born charges with their ground state (12 atoms, 32 k-points): 5.5 min on 4 vCPUs (Intel Xeon).", "r²SCAN DFPT permittivity and Born charges with their ground state (12 atoms, 147 k-points, further k-points of its own for the field's response): 2.1 min on 16 vCPUs (Intel Xeon).", "Together these used 7.7 vCPU-hours."]}}